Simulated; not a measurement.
{"formula": "ZrPd5Sn", "space_group": "P4/mmm", "property": "plasma frequency and Fermi velocity", "method": {"name": "r²SCAN", "program": "The DFT code and BoltzTraP2 26.3.1", "known_error": "In our tests on 28 metals, its plasma frequencies missed the measured ones by 13% in the median and were mostly too high, most of all in the magnets Fe and FeSn, at 1.7 and 2.6 times the measured."}, "notes": ["BoltzTraP2 interpolated the bands from 405 irreducible k-points. The sums over the Fermi surface are at 300 K, without spin–orbit coupling. The plasma frequency is Drude's, unscreened. All electrons are taken to have one mean free path λ, which isn't calculated. Correlations that make electrons heavier are left out."], "structure": {"cell": {"a": 4.049, "c": 7.403}, "sites": [["Zr", "1a", 0, 0, 0], ["Pd", "1c", 0.5, 0.5, 0], ["Pd", "4i", 0, 0.5, 0.2623], ["Sn", "1d", 0.5, 0.5, 0.5]], "relaxed_in": "r²SCAN", "starting_structure": "a calculated one from the Alexandria database"}, "values": {"plasma_frequency_eV": 2.84, "rms_fermi_velocity_1e5_m_per_s": 4.5, "resistivity_times_mean_free_path_1e-16_ohm_m2": 32.6, "lowest_plasma_frequency_eV": 2.71, "highest_plasma_frequency_eV": 2.9, "resistivity_times_mean_free_path_along_best_axis_1e-16_ohm_m2": 31.2, "resistivity_times_mean_free_path_along_worst_axis_1e-16_ohm_m2": 35.8}, "ground_state": {"method": "r²SCAN", "program": "dft", "energy_above_hull_meV_per_atom": 30, "magnetic_order": "none"}, "notes_on_the_results": {"notes": ["The plasma frequency is 2.90 eV in the ab plane and 2.71 along c, with a root mean square of 2.84. On their own k-mesh, these sums have 0.26 states per eV and atom at the Fermi level.", "The resistivity times λ is 31.2 × 10⁻¹⁶ Ω m² in the ab plane and 35.8 along c, with a harmonic mean of 32.6."]}, "run_times": {"this_property": ["r²SCAN single point with band energies, 2 runs (7 atoms, 384 k-points): 18 s (bands at 72 k-points) and 18 s (bands at 168 k-points) on 4 vCPUs (AMD EPYC).", "r²SCAN single point with band energies, 3 runs (7 atoms, 384 k-points): from 9 s to 10 s (both of those: bands at 320 k-points) on 16 vCPUs (AMD EPYC), summing to 29 s.", "BoltzTraP2, band interpolation and Boltzmann transport, 3 runs (7 atoms, 3 bands): from 11 s (405 irreducible k-points) to 13 s (72 irreducible k-points) on 4 vCPUs (AMD EPYC), summing to 36 s.", "Together these used 13 vCPU-minutes."]}}